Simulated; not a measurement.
{"formula": "Y3Zn2Al9", "space_group": "Immm", "property": "orbital make-up of the electronic states", "method": {"name": "r²SCAN, with Löwdin's projections of the states", "program": "our DFT code", "known_error": "In our tests on 61 crystals, our DFT code and VASP agreed within 0.05 eV on a centre and 1 point on a share nine times in ten, but another choice of orbitals often changes a share by 10 to 60% of itself, and typically moves a centre by 0.1 eV, or by 0.3 for an early metal's d and 0.7 for a metal's p."}, "notes": ["Our DFT code projects the states on free atoms' orbitals, made orthogonal by Löwdin's method, and our own script averages over energy, so counts and shares are approximate.", "A shell's centre is the mean energy of the middle 80% of its filled states, over all its element's atoms, and its marks are the means around their 10% and 90% points. Its count includes its share of the bonds, so a formally empty shell has one too.", "In our tests against measurement (in arXiv:1505.05245 and arXiv:2007.11150), r²SCAN put the d states of Zn and Cd 1.6 to 3.2 eV too high.", "Energies are from the Fermi level, and states are counted down to −17 eV. A shell may have gaps between its marks, so its centre is a mean and needn't be a level. Weight in a distant band can pull a mark far out, and the centre too.", "Densities of states are of both spins, and are converged to about 5%, except beside narrow peaks and in dips. Those at the Fermi level are averaged over about 0.1 eV, so beside a steep edge they take in its tail.", "The rest of the states lies in shells that aren't named, such as most elements' outer s, or in no orbital, as between the atoms. Most metals' empty p shells aren't projected on, so their neighbours' counts and shares take in part of that weight.", "The d shell of Y is wide enough to take in part of the neighbours' states, so its weight in the filled states and at the Fermi level can be too high."], "structure": {"cell": {"a": 4.259, "b": 10.035, "c": 12.363}, "sites": [["Y", "2a", 0, 0, 0], ["Y", "4i", 0, 0, 0.315], ["Zn", "4h", 0, 0.2084, 0.5], ["Al", "2d", 0.5, 0, 0.5], ["Al", "8l", 0, 0.2773, 0.1359], ["Al", "8l", 0, 0.3716, 0.3404]], "relaxed_in": "r²SCAN", "starting_structure": "a calculated one from the Alexandria database"}, "values": {"filled_shells": {"Y 4d": {"electrons_per_atom": 2.4, "centre_eV": -2.33, "lower_mark_eV": -6.3, "upper_mark_eV": -0.4}, "Zn 3d": {"electrons_per_atom": 9.9, "centre_eV": -8.06, "lower_mark_eV": -8.2, "upper_mark_eV": -7.8}, "Al 3p": {"electrons_per_atom": 2.3, "centre_eV": -3.55, "lower_mark_eV": -7.6, "upper_mark_eV": -1.1}}, "states_at_the_fermi_level_per_eV_per_atom": 0.27, "mean_states_per_eV_per_atom_in_ranges_from_the_fermi_level": {"−1.5 to 0 eV": 0.34, "−0.3 to 0 eV": 0.29, "0 to 0.3 eV": 0.25, "0 to 1.5 eV": 0.42}, "shares_at_the_fermi_level_percent": {"Al 3p": 42, "Y 4d": 37, "Zn 3d": 1, "the rest": 20}, "states_at_the_fermi_level_per_eV_per_atom_of_its_element": {"Y 4d": 0.47, "Zn 3d": 0.013, "Al 3p": 0.18}}, "ground_state": {"method": "r²SCAN", "program": "our DFT code", "energy_above_hull_meV_per_atom": 39, "magnetic_order": "none"}, "notes_on_the_results": {"notes": ["Within 1.5 eV of the Fermi level the density of states, per eV and atom and averaged over about 0.1 eV, is highest (0.58) at +1.05 eV. Within 1.5 eV of the Fermi level it is lowest (0.24) at +0.30 eV."]}, "run_times": {"this_property": ["Our DFT code, r²SCAN single point with density of states (14 atoms, 9×9×9 k-mesh, 17×17×17 k-mesh for the density of states): 71 s on 16 vCPUs (AMD EPYC)."]}}